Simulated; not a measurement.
{"formula": "Ge2SeS", "space_group": "P2_1/m", "property": "phonon-limited carrier mobility", "of": {"carriers": "holes"}, "method": {"name": "Iterated Boltzmann equation with all phonons and electron–phonon matrix elements in PBEsol at the structure given, dipoles and quadrupoles included, on bands that our own script fitted to HSE06's, without spin–orbit coupling", "program": "ABINIT 10.8.3, and our DFT code for HSE06's bands", "known_error": "It leaves out defects, dopants and two-phonon scattering, and in our tests on ten mobilities it gave 0.7 to 3.2 times the measured value, and typically 1.7 times."}, "notes": ["The mobility is the ordered model's. Order can split the bands' edges, and scattering by disorder is left out, so the disordered alloy's may be several times lower.", "The conductivity mass is the harmonic mean over three axes.", "The permittivities are PBEsol's, with its gap widened by 0.64 eV, as much as HSE06 widens it between PBEsol's edges. 1/ε∞ − 1/ε₀, together with the polar phonons' energy, sets how strongly those of long wavelength scatter. The polar phonons that scatter most may lie below the highest. At shorter wavelengths the scattering keeps more of PBEsol's own screening.", "Values without an axis are means over directions.", "The acoustic phonons' share is that of the resistivity's mean over directions, on the coarser mesh of wavevectors.", "The remaining notes are on the crystal's structure and ground state.", "The gap in r²SCAN+rVV10 is typically 20 to 30% too narrow, by our tests."], "caution": "Some of these results are doubtful; see the notes after them.", "values": {"drift_mobility_300K_cm2_per_V_s": 25, "principal_drift_mobility_300K_cm2_per_V_s": [13, 17, 45], "weighted_mobility_300K_cm2_per_V_s": 38, "diffusion_coefficient_300K_cm2_per_s": 0.65, "momentum_relaxation_time_300K_fs": 13, "acoustic_branches_share_of_resistance_to_nearest_5_percent": 15, "conductivity_mass_300K_in_electron_masses": 0.89, "principal_conductivity_mass_300K_in_electron_masses": [0.48, 1.5, 1.7], "density_of_states_mass_of_all_valleys_300K_in_electron_masses": 1.3, "effective_density_of_states_300K_1e19_per_cm3": 3.9, "modelled_seebeck_coefficient_at_1e18_per_cm3_300K_microvolt_per_K": 510, "modelled_highest_power_factor_300K_microwatt_per_cm_K2": 6.3, "electronic_permittivity": 11.9, "static_permittivity": 19.5, "highest_phonon_energy_meV": 38}, "structure": {"cell": {"a": 4.499, "b": 3.708, "c": 10.725, "beta": 90.54}, "sites": [["Ge", "2e", 0.1103, 0.25, 0.3669], ["Ge", "2e", 0.3631, 0.25, 0.8847], ["Se", "2e", 0.5082, 0.25, 0.6536], ["S", "2e", 0.9856, 0.25, 0.1462]], "relaxed_in": "r²SCAN+rVV10", "starting_structure": "an ordered model of a disordered alloy, made by putting other elements into a structure from the Materials Project or the Crystallography Open Database and relaxing it with the learned potential PET-OMat"}, "ground_state": {"method": "r²SCAN+rVV10", "program": "our DFT code", "energy_above_hull_meV_per_atom": 30, "magnetic_order": "none"}, "notes_on_the_results": {"notes": ["Of the holes, 84% lie in one valley at Γ and 16% in two valleys near k = (0.43, 0, 0.35) in the cell's reciprocal vectors (75 meV further from the gap). The valleys' places and number are PBEsol's. HSE06 can misplace one valley against another by 0.1 eV, which could change the mobility severalfold.", "The Seebeck coefficient and the power factor are from a model with these carriers alone, in which the conductivity is a power of the energy, fitted to the Boltzmann equation's solution. The power factor is the highest within the doping that the model covers, at about 8 × 10¹⁹ per cm³. The model leaves out scattering by dopants, screening by their carriers, and phonon drag. It also takes all the valleys as one band. Where some lie a little further from the gap, as here, that can leave the power factor too low, by as much as half. In our tests on 19 samples of seven crystals, within the doping that it covers, the model gave 0.3 to 1.4 times the measured Seebeck coefficients, and typically 0.8 times. It gave 1.2 to 6 times four measured power factors. With a third as many wavevectors the power factor is 9% higher.", "With PBEsol's own bands (conductivity mass 0.96 mₑ) and electronic permittivity (14.0), the mobility would be about 0.85 times as high. With a third as many wavevectors for the carriers, the mobility is 2% higher. That is for the mean. The coarser mesh gives principal values of 14, 17 and 45.", "A first run, on a mesh of 22×36×12 wavevectors for the carriers, gave 25 cm²/(V s) as a mean over directions, with principal values of 14, 17 and 45. Since a third as many changed that by over 25% in at least one direction, a second run was made on 32×44×18, and the other numbers here are from that.", "The mobility across the layers, which are taken as perfectly stacked, may be far too high. In the one crystal that we tested, the electrons' came out at five to seven times the measured one.", "The phonon that bends the layers is hard to interpolate, and its speed wasn't corrected, so the scattering by it may be wrong."]}, "run_times": {"this_property": ["ABINIT, PBEsol search for band valleys with its ground state (8 atoms): 6.9 min on 32 vCPUs (AMD EPYC).", "ABINIT, PBEsol DFPT electron–phonon coupling with its ground state and iterative Boltzmann mobilities, 2 runs (8 atoms, 40-point q-mesh): 2.3 h (k-meshes up to 22×36×12 near the band edge) and 3.3 h (k-meshes up to 32×44×18 near the band edge) on 60 vCPUs (AMD EPYC)."]}}